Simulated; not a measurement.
{"title": "HBr turning NH₂ into NH₃, on bare ZrN(100) (after 2 HBr)", "sort": "an anion's removal by an acid", "process": "chemical etching, by neutral molecules or atoms in a vacuum, with no ions, light or solvent", "equation": "*Zr + *NH₂ + HBr(g) → *Zr–Br + NH₃(g)", "notation": "A star marks an atom that is bound to the rest of the solid, a dot a dangling bond, and (g) one molecule or atom in the gas. A cation is written with every halogen that touches it, shared ones included, and without its other anions, so that isn't its valence.", "surface": "bare ZrN(100). The surface had already been through *Zr + *N + HBr(g) → *Zr–Br + *N–H. Then came *Zr + *NH + HBr(g) → *Zr–Br + *NH–H. Each earlier step gave the lowest such product that a search found, whatever its barrier.", "molecules": ["HBr, hydrogen bromide"], "series": [{"series": "A molecule parts over two of the surface's atoms (the etchant: HBr; the proton's relay: none; the earlier steps: 2 × HBr on one anion; the atoms to which its halves are drawn: a cation and NH₂)", "what_changes": "the surface and its site", "here": "bare ZrN(100); Zr and NH₂"}, {"series": "A molecule parts over two of the surface's atoms (the etchant: HX; the proton's relay: none; the surface: bare ZrN(100); the earlier steps: 2 × HX on one N; the atoms to which its halves are drawn: Zr and NH₂)", "what_changes": "the halogen X", "here": "Br"}], "method": {"slab": "The slab was cut from the bulk crystal, with 4 atomic layers. The lowest 2 are held at the bulk's places. For this record DFT relaxed all but the 52 held atoms of the slab's 108 (Zr₅₂N₅₂H₂Br₂), in a periodic cell of 11.67 by 11.67 Å at 90° (1.36 nm²) that is 25 Å high.", "dft": "Plane-wave PAW DFT, with a cutoff of 510 eV (around which the plane waves fade out), a 3×3 mesh of k-points centred on Γ, Gaussian smearing of 0.2 eV and a dipole correction. Each gas is one molecule in a box, at the same cutoff. Structures were converged on r²SCAN+rVV10's own forces, to 0.03 eV/Å unless a doubt says otherwise, by our optimiser, in which a learned potential only chooses the next point. Each energy is then a single point with a search for lower electronic states, magnetic ones included. The values in rev-vdW-DF2 and RPBE are such single points on r²SCAN+rVV10's structures, and not those methods' own minima or saddles. RPBE has no dispersion term, so can put a state that dispersion binds, as it does a large adsorbed molecule, far too high.", "search": "Paths were searched with the potential PET-MAD (PET-MAD-S 1.6, learned from r²SCAN without spin), with D3(BJ) added. From 4 choices of reacting atoms it relaxed 240 poses with the bonds half made, tried to climb from 4 of them to saddles, and drove the bonds from 78 other starts, and found 0 paths. The choices were of these sorts: over two bonded atoms; over two atoms that aren't bonded. One of the lowest paths was then tried in DFT. A path, or another reaction altogether, may exist. Beside those counts, a second search from 24 new starts, with another learned potential, offered DFT one further path. DFT also relaxed another form of the surface before the step, which was built from another halogen's case.", "zero_point_terms": "They are harmonic, from the vibrations of 19 atoms at and around the reacting bonds, with all the others held.", "warnings": "The optimiser's points go through the program's interface for dynamics, which can warn of a trajectory's energy whenever the search jumps to an unrelated structure. A real change of electronic state at a given structure shows against its single point, and is then listed as a doubt."}, "known_errors": ["This sort of step hasn't been checked against measurements. Where 17 saddles from the same search were set against experiments, mostly for small molecules on silicon and metals, r²SCAN+rVV10's energy from the gas was off by 0.38 eV on average (70% of their mean size), and too low in 16. In a related check of 14 measured bonds of H, O, Cl and I atoms to metals, r²SCAN+rVV10 overbound by a mean 12% (28% in the four with a halogen), where RPBE erred by 5%.", "In a random 44 steps with a whole barrier, a harder search from another seed moved that by a mean 0.04 eV (3%), and lowered no highest saddle by over 0.05 eV, but in two it found only a barrier 0.3 or 0.5 eV (5 or 48%) higher. Of eight with a partial or stray path, it lowered one by 1.05 eV (75% of those barriers' mean). Of 11 with no barrier, it gave a saddle in one. ", "Energies are electronic ones, extrapolated to no smearing, with no zero-point, thermal or entropy terms and no spin–orbit coupling. They hold for this slab and coverage, and the slab's size wasn't varied for this case.", "A surface that earlier steps prepared may not be in its lowest form. "], "doubts": ["Some of these results are doubtful; see the notes after them."], "reacting_bonds": {"mechanism_searched": "The molecule's Br goes to Zr. Its H goes to NH₂, which leaves as NH₃.", "where_the_product's_search_began": "over two atoms that aren't bonded", "bonds_to_form": ["Zr79–Br109", "N92–H110"], "bonds_to_break": ["Br109–H110"], "bonds_free_to_break_or_stay": ["N92–Zr80", "N92–Zr84"]}, "outcome": "No path for this step was found, so the barrier is unknown. The search ended thus: “It reacted in another way first.” The product is the lowest that a separate search with the potential found, relaxed by DFT. That was the first search's, and a lower one was then found.", "values": [{"quantity": "barrier", "definition": "No path was found.", "eV": null}, {"quantity": "reaction energy"}, {"quantity": "reaction energy to the lowest product found"}, {"quantity": "reaction energy, from a lower form of the surface"}], "states": {"about": "All of these are r²SCAN+rVV10's, unless a key names another method. An atom's number is its place in the cell, and a bonded neighbour is any atom within about 1.3 times the sum of the covalent radii, which at a saddle can be a mere contact. Stiff vibrations are the harmonic ones above 1300 cm⁻¹, of the atoms around the reacting bonds alone. Where a molecule has no bound empty level, its LUMO is a state of its box. A d band's centre is taken from 10 eV below the Fermi level to 5 eV above. The dipole is the whole cell's, and is positive where its positive end is on top.", "in_order": [{"state": "the surface before the step", "is": "a minimum", "lengths_Å": {"N92–Zr80": 2.29, "N92–Zr84": 2.29}, "stiff_vibrations_per_cm": [1541, 3392, 3479], "bonded_neighbours_Å": {"Zr79": "N101 2.17, N104 2.30, N102 2.31, N66 2.34, Br107 2.64", "Zr80": "N94 2.23, N67 2.27, N92 2.29, N102 2.30, N93 2.35", "Zr84": "N97 2.24, N71 2.27, N92 2.29, N96 2.29, N93 2.35", "N92": "H106 1.02, H108 1.02, Zr80 2.29, Zr84 2.29"}, "bader_charges_e": {"Zr79": 1.89, "Zr80": 1.93, "Zr84": 1.93, "N92": -1.4}, "work_function_eV": 3.62, "d_band_centres_from_the_fermi_level_eV": {"Zr79": 0.93, "Zr80": 0.96, "Zr84": 0.96}, "dipole_e_Å": -0.69}, {"state": "the arriving gas", "is": "a molecule of HBr", "lengths_Å": {"Br109–H110": 1.42}, "stiff_vibrations_per_cm": [2637], "bonded_neighbours_Å": {"Br109": "H110 1.42", "H110": "Br109 1.42"}, "bader_charges_e": {"Br109": -0.13, "H110": 0.13}, "homo_lumo_gap_eV": {"r²SCAN+rVV10": 6.8}}, {"state": "the surface after the step", "is": "a minimum", "lengths_Å": {"Zr79–Br109": 3.02}, "bonded_neighbours_Å": {"Zr79": "N101 2.21, N66 2.21, N104 2.30, N102 2.30, Br109 3.02", "Zr80": "N67 2.20, N94 2.21, N93 2.30, N102 2.30, Br109 2.95", "Zr84": "N71 2.19, N97 2.20, N96 2.26, N93 2.30, Br109 3.00", "Br109": "Zr80 2.95, Zr84 3.00, Zr79 3.02, Zr83 3.06"}, "bader_charges_e": {"Zr79": 1.8, "Zr80": 1.81, "Zr84": 1.83, "Br109": -0.76}, "work_function_eV": 3.85, "dipole_e_Å": -0.87, "other_bonds_since_the_reactants": "Zr80–Br109, Zr83–Br109, Zr84–Br109, Zr87–Br105 and Zr89–Br107 formed, and Zr79–Br107 parted"}, {"state": "the leaving gas", "is": "a molecule of NH₃", "lengths_Å": {"N92–H110": 1.01}, "stiff_vibrations_per_cm": [1669, 1669, 3474, 3591, 3592], "bonded_neighbours_Å": {"N92": "H106 1.01, H110 1.01, H108 1.01", "H110": "N92 1.01"}, "bader_charges_e": {"N92": -1.05, "H110": 0.35}, "homo_lumo_gap_eV": {"r²SCAN+rVV10": 6.23}}]}, "structures": {"about": "Positions in Å of the reacting groups and the atoms that hold them, with the vacuum along +z. The minima and saddles are r²SCAN+rVV10's. The slab is periodic in its plane, so two bonded atoms may be printed a cell apart.", "the surface before the step": "N66 9.87 8.97 10.64; N67 11.66 11.67 10.64; N71 14.37 9.87 10.64; Zr79 9.72 8.94 12.97; Zr80 11.69 11.70 12.90; Zr83 12.59 7.03 12.97; Zr84 14.39 9.91 12.90; N92 12.81 10.47 14.47; N93 13.98 12.22 12.81; N94 11.23 13.89 12.89; N96 14.82 7.66 12.86; N97 16.59 10.32 12.90; N101 7.60 8.52 12.82; N102 9.44 11.23 12.86; N104 10.32 6.72 12.87; H106 12.34 9.75 15.01; Br107 9.56 9.13 15.60; H108 13.24 11.11 15.14", "the surface after the step": "N66 9.87 8.97 10.62; N67 11.66 11.68 10.61; N71 14.39 9.87 10.62; Zr79 9.81 8.96 12.83; Zr80 11.66 11.74 12.81; Zr83 12.62 7.07 12.93; Zr84 14.42 9.90 12.81; N93 13.92 12.13 12.93; N94 11.22 13.90 12.88; N96 14.85 7.68 12.81; N97 16.58 10.32 12.83; N101 7.65 8.52 12.83; N102 9.42 11.23 12.88; N104 10.34 6.72 12.96; Br107 7.09 10.72 15.60; Br109 12.12 9.51 14.69"}, "notes_on_the_results": {"doubts": ["By the surface after the step, Zr87–Br105 formed too. The equation doesn't show that, and the energies include it.", "One of the potential's lowest adsorbed complexes reacted as DFT relaxed it, by this step or another, so there may be a way with no barrier."]}, "run_times": ["search for the lowest product with the learned potential PET-MAD and D3(BJ), 3 runs (106 to 110 atoms): 201 to 243 s each on 16 vCPUs (AMD EPYC, Intel Xeon).", "r²SCAN+rVV10 relaxation, with the learned potential PET-MAD choosing the steps, 13 runs (104 to 110 atoms): 150 to 581 s each on 16 vCPUs (AMD EPYC, AMD EPYC 9755, Intel Xeon, Intel Xeon 6975P-C).", "r²SCAN+rVV10 single point, with a search for lower electronic states, 13 runs (104 to 110 atoms): 671 to 1,670 s each on 16 vCPUs (AMD EPYC, AMD EPYC 9755, Intel Xeon).", "r²SCAN+rVV10 relaxation of a molecule in the DFT code, with the learned potential PET-MAD choosing the steps, 3 runs (2 to 4 atoms): 11 to 24 s each on 8 vCPUs (AMD EPYC, Intel Xeon).", "r²SCAN+rVV10 single point of a molecule in the DFT code, with a search for lower electronic states, 3 runs (2 to 4 atoms): 13 to 24 s each on 8 vCPUs (AMD EPYC, Intel Xeon).", "relaxations with the learned potential PET-MAD and D3(BJ) (108 atoms): 159 s on 8 vCPUs (Intel Xeon).", "search for the step's paths with the learned potential PET-MAD and D3(BJ), 2 runs (110 atoms): 2,198 to 4,786 s each on 16 vCPUs (Intel Xeon).", "starts for a second search with the learned potential PET-MAD and D3(BJ), 2 runs (110 atoms): 149 to 174 s each on 8 vCPUs (Intel Xeon).", "searches for saddles and their ends with a learned potential, and not DFT, 2 runs (110 atoms): 69 to 70 s each on one shared H100.", "rev-vdW-DF2 single point, with a search for lower electronic states, 7 runs (106 to 108 atoms): 332 to 810 s each on 16 vCPUs (AMD EPYC, AMD EPYC 9755, Intel Xeon 6975P-C).", "RPBE single point, with a search for lower electronic states, 7 runs (106 to 108 atoms): 312 to 968 s each on 16 vCPUs (AMD EPYC, AMD EPYC 9755, Intel Xeon).", "rev-vdW-DF2 single point of a molecule in the DFT code, with a search for lower electronic states, 2 runs (2 to 4 atoms): 11 to 12 s each on 8 vCPUs (AMD EPYC).", "RPBE single point of a molecule in the DFT code, with a search for lower electronic states, 2 runs (2 to 4 atoms): 6 to 9 s each on 8 vCPUs (AMD EPYC).", "r²SCAN+rVV10 force constants by finite differences in the DFT code, 4 runs (106 to 108 atoms): 2,848 to 5,702 s each on 16 vCPUs (AMD EPYC, Intel Xeon 6975P-C).", "r²SCAN+rVV10 force constants by finite differences in the DFT code, 2 runs (2 to 4 atoms): 19 to 50 s each on 8 vCPUs (AMD EPYC).", "single points on a second search's paths with the learned potential PET-MAD and D3(BJ) (110 atoms): 99 s on 4 vCPUs (AMD EPYC).", "r²SCAN+rVV10 search for saddles and their ends in the DFT code, with the learned potential PET-MAD choosing the steps (110 atoms): 1,687 s on 16 vCPUs (AMD EPYC)."]}